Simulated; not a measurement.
{"formula": "Mg3CdTe4", "space_group": "P-43m", "property": "point defect", "of": {"defect": "Mg vacancy"}, "method": {"name": "r²SCAN+rVV10 supercell at one k-point, searched from several starting structures in PBEsol, corrected for its size, and set against HSE06's band edges, with the energies of the states that are stable or nearly so from a larger supercell of 96 atoms", "program": "VASP 6.6.1, with our DFT code for the band edges and the permittivity, and pydefect 0.10.1 for the correction", "known_error": "This sort of defect wasn't checked systematically, but donors' levels deeper than 0.1 eV were 0.4 eV from measured ones on average, and anion vacancies' 0.6 eV, and localised holes were up to 0.8 eV too deep; formation energies were 0.5 eV off for Schottky and Frenkel pairs, nearly all in halides, and a like calculation of neutral oxygen vacancies was 0.8 eV off; those tests had no larger supercell."}, "notes": ["Charges from +4 to −2 were calculated, in a supercell of 48 atoms whose images lie 11.2 Å apart. There, at one mean-value k-point, away from Γ, VASP relaxed 39 defect structures with PBEsol, and then, with r²SCAN+rVV10, the best at each charge that the defect held. A relaxation stops, often at its first step in the second functional, once it is predicted to gain under 4 meV more in the first or 8 meV in the second, and that gain is counted. One that runs out of steps may have up to 50 meV left. The size correction (after Kumagai and Oba) uses a static permittivity of 7.9.", "The remaining notes are on the crystal's structure and ground state.", "The gap in r²SCAN+rVV10 is typically 20 to 30% too narrow, by our tests.", "With spin–orbit coupling a gap in r²SCAN+rVV10 is usually too narrow, so it needn't be nearer the real one than the gap without."], "caution": "Some of these results are doubtful; see the notes after them.", "values": {"host_band_gap_eV": 2.75, "stable_charges": [2, -1, -2], "further_charges_may_be_stable": true, "transition_levels": [{"charges": "+2/-1", "above_valence_band_eV": null, "below_conduction_band_eV": null}, {"charges": "-1/-2", "above_valence_band_eV": 1.35, "below_conduction_band_eV": 1.41, "kind": "hole localised at the defect"}], "formation_energy_with_fermi_level_at_valence_band_top_eV": {"+3": 1.37, "+2": 1.35, "0": 2.4, "-1": 2.9, "-2": 4.25}, "formation_energy_with_fermi_level_in_mid_gap_eV": 1.49, "growth_for_these_energies": {"favours_the_defect": "most", "chemical_potentials_from_elements_at_0_K_eV": {"Mg": -1.97}, "in_equilibrium_with": ["solid MgTe from the Materials Project", "solid MgTe₂ from the Materials Project"]}, "opposite_growth": {"chemical_potentials_from_elements_at_0_K_eV": {"Mg": -1.02}, "in_equilibrium_with": ["elemental Cd", "solid CdTe from the Materials Project", "solid MgTe from the Materials Project"], "adds_to_formation_energy_eV": 0.95}, "unpaired_electrons": {"+2": 0, "-1": 1, "-2": 0}, "capture_of_a_carrier": {"charge_before": -1, "captures": "electron", "zero_phonon_line_eV": 1.41, "relaxation_energy_eV": 0.46, "mean_phonon_energy_meV": 20, "huang_rhys_factor": 23.1, "classical_barrier_to_nonradiative_capture_eV": 0.49, "emission_peak_if_radiative_eV": 0.95, "emission_width_at_300_K_eV": 0.37}}, "structure": {"cell": {"a": 6.458}, "sites": [["Mg", "3c", 0, 0.5, 0.5], ["Cd", "1a", 0, 0, 0], ["Te", "4e", 0.253, 0.253, 0.253]], "relaxed_in": "r²SCAN+rVV10", "starting_structure": "an ordered model of a disordered alloy, made by putting other elements into a structure from the Materials Project or the Crystallography Open Database and relaxing it with the learned potential PET-OMat"}, "ground_state": {"method": "r²SCAN+rVV10", "program": "our DFT code", "energy_above_hull_meV_per_atom": 2, "magnetic_order": "none"}, "notes_on_the_results": {"notes": ["Aligned by the mean electrostatic potential, HSE06's valence-band top lies 0.26 eV below r²SCAN+rVV10's, and its conduction-band bottom 0.10 eV above r²SCAN+rVV10's, whose gap is 2.40 eV with the supercell's settings. These values leave out spin–orbit coupling, which narrows the ground state's gap by 0.26 eV. Unless it is said below, a deep level stays put while those edges move, so its depth changes by that edge's shift.", "With r²SCAN+rVV10, VASP also relaxed the states that are stable or nearly so in a larger supercell, of 96 atoms whose images lie 15.8 Å apart, and corrected them likewise. That changed their energies by −0.13 eV at +3, −0.06 eV at +2, −0.02 eV at 0, −0.02 eV at −1, +0.03 eV at −1 with the hole trapped and −0.05 eV at −2. The results include those changes, while the structures, the relaxation that follows a capture and any other state's energy are the first cell's. Counting from the valence-band top, the first cell alone gave (+2/−1) unsettled at 0.48 eV; (−1/−2) at 1.43 eV.", "The level (+2/−1) isn't settled, since if the localised hole comes out too deep, it comes out too near the valence band. The crossing (+2/−2) doesn't depend on that, and lies 0.72 eV above the valence-band top. At the level (−1/−2) the hole is localised on a single Te (one with 1 Cd and 2 Mg neighbours). Its energy is taken from the orbital that it empties, in the distorted cell with that orbital filled, since r²SCAN would spread it out, and moves with the valence-band top from r²SCAN to HSE06.", "At a charge of −2, its 4 nearest Te (at first 2.79 Å away) move about 0.2 Å inwards. At a charge of +2, one Te atom nearby moves 3.5 Å, into the empty site, and then has 3 Te at 2.95 to 2.99 Å. At a charge of −1 the defect has the localised hole. 73% of its orbital is on one Te. The Te's 2 bonds to Mg, of 2.73 Å, lengthen by 0.10 Å, and its bond to Cd, of 2.76 Å, lengthens by 0.11 Å. The Te moves 0.43 Å relative to those neighbours.", "At a charge of 0 it or the atoms near it can rearrange, but the best such structure that was found misses being stable by 0.02 eV where it comes nearest: its 4 nearest Te (at first 2.79 Å away) move by 0.2 to 0.6 Å inwards, and two Te have formed a bond of 2.85 Å.", "These energies put the crystal 2 meV per atom above its competing phases of other formulas, which is within the functional's error, so it is taken as level with them, which narrows the chemical potentials' range or fixes them.", "At a charge of −1 the defect can capture an electron from the conduction-band bottom, which frees 1.41 eV. The atoms then move, by 6.7 amu^½ Å in mass-weighted distance, and give 0.46 eV to phonons, so the emission peaks at 0.95 eV. Of that relaxation, 0.12 eV is the correction for the cell's size, mostly for the ions' polarisation beyond it. The motion and its forces are only those within the cell. By the forces that set off that motion, the phonons' mean energy is 20 meV, and so the Huang–Rhys factor is 23. That makes the band 0.22 eV wide at half its height in the cold, and 0.37 eV at 300 K. The two states' parabolas cross 0.49 eV up, which is the classical barrier to capture without light. Any error in HSE06's gap passes into these energies. Stiff modes rule the phonons' mean energy, so the Huang–Rhys factor is a lower bound. In our tests in GaN, this method's emission peaks were 0.15 to 0.9 eV too low.", "At a charge of +1 and 0 at least one starting structure didn't settle, or rearranged the whole cell, and is left out. At a charge of 0 or above, the vacancy's holes can bond the anions around it in many ways. So further starting structures brought those anions together, or moved one towards the empty site. The most promising new structures, if any, were also relaxed in r²SCAN+rVV10, and count where it finds them clearly lower. A still lower one isn't ruled out.", "These numbers aren't settled, and are only for information. Counted from the valence-band top, the runs put the level (+2/−1) at 0.52 eV.", "With the Fermi level less than 0.63 eV below the conduction-band bottom its energy is below zero, so it would form until it had pushed the Fermi level back.", "At a charge of +2 it has in effect become Te on Mg's site beside a vacancy of Te. No barrier to that change was calculated, so a plain vacancy may persist, with other levels. Only the nearest neighbours are listed, so longer bonds may be left out. HSE06 often makes so wide a gap too narrow, by a few tenths of an eV or, in the widest, by over 2 eV, so levels may lie further from one edge or both than is given, and one just inside the true gap may be missed. The edges' error also passes into the formation energies of charged states, and of those with a shallow or localised carrier."]}, "run_times": {"this_property": ["Our DFT code, r²SCAN single point, 2 runs (8 atoms): 12 s (32 k-points) and 12 s (128 k-points) on 4 vCPUs (Intel Xeon).", "Our DFT code, r²SCAN single point with band energies, 3 runs (8 atoms): from 7 s (5×5×5 k-mesh, bands at 4 k-points) to 13 s (32 k-points, bands at 19 k-points) on 4 vCPUs (Intel Xeon), summing to 28 s.", "Our DFT code, HSE06 single point (8 atoms, 32 k-points): 16 s on 16 vCPUs (AMD EPYC).", "Our DFT code, r²SCAN DFPT Γ-point phonons, permittivity and Born charges with their ground state (8 atoms, 54 k-points, further k-points of its own for the field's response): 99 s on 4 vCPUs (Intel Xeon 6975P-C).", "pydefect, finite-size charge corrections, 49 runs: 2 to 4 s each on 4 vCPUs, summing to 1.9 min.", "Its runs, timed or not, include those on the perfect crystal, and any on an element, but not those behind its hull of competing phases."]}}